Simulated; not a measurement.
{"formula": "Rh", "space_group": "Fm-3m", "property": "relaxed structure and ground state", "method": {"name": "PBE0", "program": "dft", "in_general": "The crystal is relaxed with density functional theory in a plane-wave PAW code, using PBE0, a hybrid functional with a quarter of exact exchange, with spin. DFT starts from a learned potential's guess (PET-MAD or PET-OMat) where that lies near the starting structure, and from the starting structure too where the guess goes far. A few collinear magnetic orders are tried wherever a moment survives, and the relaxation keeps the starting symmetry unless such an order lowers it. All this is at 0 K, for perfectly ordered crystals, without zero-point energy, spin–orbit coupling, a Hubbard U or long-range dispersion forces. Here r²SCAN relaxes each crystal first and searches its magnetic orders. PBE0 then relaxes it again on a coarser k-mesh, and its energy is corrected to the usual mesh by the change that r²SCAN shows between the two. In HSE06, where we tested it, that leaves an error of about 2 meV per atom in an insulator, and up to 20 in a metal. Where both functionals give a crystal no moments and a gap of over 0.15 eV, and r²SCAN shows that the coarser mesh displaces its structure, that is corrected in the same way."}, "notes": ["PBE0 began from r²SCAN's result, and ran on a coarser k-mesh. Its energy is corrected to the usual mesh by the change that r²SCAN shows between the two, which in a metal leaves it uncertain by 5 to 20 meV per atom."], "structure": {"cell": {"a": 3.78}, "sites": [["Rh", "4a", 0, 0, 0]], "relaxed_in": "PBE0", "starting_structure": "a measured one from the Crystallography Open Database", "before_relaxation": {"space_group": "Fm-3m", "cell": {"a": 3.803}, "sites": [["Rh", "4a", 0, 0, 0]]}}, "values": {"volume_Å3_per_atom": 13.5, "density_g_per_cm3": 12.65, "formation_energy_eV_per_atom": 0.0, "band_gap_eV": 0.0, "magnetic_order": "none"}, "measured": ["Measured at an unlisted temperature: a = 3.803 Å (Wyckoff, Crystal Structures, volume 1, 1963; COD 9008482). The relaxed volume is 1.8% smaller."], "notes_on_the_results": {"notes": ["Relaxed Rh: space group Fm-3m, 1 atom in the primitive cell, 13.50 Å³ per atom, 12.65 g/cm³", "Neighbours: Rh has 12 Rh at 2.67 Å [cuboctahedron].", "Formation energy: 0.000 eV per atom, from fcc Rh (space group Fm-3m).", "Magnetism: no moments. No lower state with moments came from a search in r²SCAN, or from a start with high spins in PBE0.", "r²SCAN had relaxed the crystal to 13.72 Å³ per atom.", "Band gap (PBE0): none, so it is a metal."]}, "run_times": {"this_calculation": ["r²SCAN single point, 7 runs: from 1 s (1 atom, 16×16×16 k-mesh, light settings) to 8 s (2 atoms, 2,048 k-points, spin-polarised, light settings) on 4 vCPUs, summing to 23 s.", "r²SCAN relaxation, 2 runs (1 atom): 4 s (19×19×19 k-mesh, 4 steps) and 4 s (25×25×25 k-mesh, 2 steps) on 4 vCPUs (AMD EPYC).", "PBE0 single point, 3 runs (1 atom, 15×15×15 k-mesh): from 30 s to 2.7 min (spin-polarised) on 16 vCPUs, summing to 4.5 min.", "PBE0 relaxation (1 atom, 15×15×15 k-mesh, 5 steps): 1.8 min on 16 vCPUs (AMD EPYC).", "Together these used 1.7 vCPU-hours."]}}